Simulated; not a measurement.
{"formula": "Mg3Ni20B6", "space_group": "Fm-3m", "property": "Bader charges", "method": {"name": "r²SCAN, with Bader's analysis of the density", "program": "our DFT code", "known_error": "In our tests on over 100 crystals, our DFT code's and VASP's mean charges of an element differed by 0.01 e in the median, and by about 0.3 e at most, in perchlorates, where our DFT code's match a calculation with all the electrons."}, "notes": ["Sites are numbered by element in the order of the structure's list, and are given only where an element's atoms differ by 0.05 e or more.", "A Bader charge is not an oxidation state: in a salt it's usually smaller, and in an alloy it also counts how the atoms share the space.", "Our own script averages the atoms' charges, and gives any maximum of the density on a bond between two like atoms of a non-metal or metalloid to those atoms.", "Electrons between the atoms, as in an electride, count as an atom's unless the density has a maximum there."], "values": {"mean_charges_e": {"Mg": 1.61, "Ni": -0.14, "B": -0.34}, "charges_of_unlike_sites_e": {"Ni1": -0.09, "Ni2": -0.17}, "mean_basin_volumes_Å3": {"Mg": 4.9, "Ni": 11.4, "B": 7.3}}, "structure": {"cell": {"a": 10.465}, "sites": [["Mg", "4a", 0, 0, 0], ["Mg", "8c", 0.25, 0.25, 0.25], ["Ni", "32f", 0.3854, 0.3854, 0.3854], ["Ni", "48h", 0, 0.1703, 0.1703], ["B", "24e", 0.2708, 0, 0]], "relaxed_in": "r²SCAN", "starting_structure": "a measured one from the Crystallography Open Database"}, "ground_state": {"method": "r²SCAN", "program": "our DFT code", "energy_above_hull_meV_per_atom": 0, "magnetic_order": "none"}, "run_times": {"this_property": ["Our DFT code, r²SCAN single point with Bader charges (29 atoms, 7×7×7 k-mesh): 34 s on 16 vCPUs (AMD EPYC)."]}}